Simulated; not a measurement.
{"formula": "ScCo2Ge2", "space_group": "I4/mmm", "property": "optical response and colour of a metal", "method": {"name": "r²SCAN", "program": "dft", "known_error": "In our tests on 21 metals, its reflectance near 633 nm missed the measured one by 4 percentage points in the median, but by 19 to 28 in copper, TiN and AuAl₂, and in an earlier test by 38 in VN."}, "notes": ["The spectrum is that of independent particles, without local fields or spin–orbit coupling. The free electrons' damping isn't calculated, but taken as 0.1 eV. The transitions between bands are smeared by 0.1 eV, and their lifetimes, which would smooth peaks and dips, are left out.", "A reflectance is a flat surface's at normal incidence, and the colour is that of its mirror reflection in daylight. They and ε are means over polarisations. The film is free-standing and has that mean ε, and the sunlight is AM1.5G. The sphere is far smaller than the wavelength, and a value for a range is a mean over photon energy. The dip is the lowest clear local minimum from 390 to 750 nm, and its place is only rough.", "These are the figures of the magnetic order that is given, and can change much with that order. The plasma energy and colour can be far off if the moments are false.", "The lowest plasmon is taken as the first energy at which ε₁ rises through zero with an ε₂ under 2, or under 5 if that zero is sharp. The strongest peak of energy loss can lie far higher. Over 8 eV ε₁ often grazes zero, so the plasmon can be many eV wide, and another zero could have counted. Its energy hasn't been tested against measurement.", "The remaining notes are on the crystal's structure and ground state.", "r²SCAN puts the magnetic metals Cr, Fe and Co too low in energy beside many of their compounds, so one that has been made can seem unstable, most of all where that element is among its competing phases."], "caution": "The crystal's structure or ground state is in some doubt; see the notes after the results.", "structure": {"cell": {"a": 3.824, "c": 9.966}, "sites": [["Sc", "2a", 0, 0, 0], ["Co", "4d", 0, 0.5, 0.25], ["Ge", "4e", 0, 0, 0.3766]], "relaxed_in": "r²SCAN", "starting_structure": "a calculated one from the Open Quantum Materials Database"}, "values": {"unscreened_plasma_energy_of_free_electrons_eV": 3.14, "polarisation_of_plasmon_and_onset": "none, as they are those of the mean ε", "lowest_plasmon_eV": 17.54, "interband_onset_eV": null, "reflectance_percent": {"450 nm": 44, "550 nm": 40, "633 nm": 46, "650 nm": 46}, "permittivity_at_633_nm": {"ε1": -0.16, "ε2": 12}, "dip_in_reflectance": {"wavelength_nm": 560, "reflectance_percent": 40}, "interband_ε2": {"0.5 eV": 57, "0.75 eV": 36, "1 eV": 29, "1.25 eV": 30, "1.5 eV": 19, "2 eV": 11, "3 eV": 16, "5 eV": 9.7}, "plasmonic_quality_−ε1/ε2_at_633_nm": 0.01, "colour_CIELAB": {"L*": 71, "a*": 4, "b*": -3, "C*": 5}, "sunlight_absorbed_by_an_opaque_piece_percent": 47, "daylight_through_a_10_nm_film_percent": 36, "width_of_hyperbolic_range_eV": 0.0, "absorption_of_a_small_sphere_in_water_um2_per_um3": {"400 to 700 nm": 14, "700 to 1350 nm": 6.9}, "mean_interband_ε2_from_800_to_2500_nm": 32}, "ground_state": {"method": "r²SCAN", "program": "dft", "energy_above_hull_meV_per_atom": 16, "magnetic_order": "antiferromagnetic", "kind_of_order_is_decided_in_this_method": false}, "notes_on_the_results": {"notes": ["The free electrons' plasma energy is 3.14 eV (3.1 across c and 3.2 along c). The mean ε₁ first rises through zero at 1.06 eV, but with an ε₂ of 30 that is too damped to count as a plasmon. The lowest zero that is sharp, or has little loss, is the plasmon at 17.54 eV.", "Up to 8 eV, the mean ε₂ of the transitions between bands has a local peak of 17 at 2.9 eV. It is already over 1 at 0.3 eV, the lowest energy that is looked at, so no onset is given. A clear window, in which it stays under 1 just above the plasmon, is looked for only where the plasmon lies under 5 eV.", "At 633 nm, by axis, ε is −3.5 + 15i across c and 6.5 + 6.4i along c. Depending on the polarisation, it reflects 54% across c and 29% along c, a contrast of 25 points.", "The absorption of a small sphere of it in water has no strong, clear peak between 0.5 and 5 eV, but rises to 49 μm² per μm³ by 5 eV. The sphere's plasmon needs ε₁ near −3.5 and a small ε₂.", "From 3.06 eV to 3.90 eV, ε₁ is negative for one polarisation and positive for another, and that is the widest of several such stretches. But to count as hyperbolic it has to be larger in size than ε₂ in both, and no such range is 0.05 eV wide. Within that stretch it comes nearest at 3.83 eV, where ε is 0.79 + 9.2i across c and −0.89 + 10i along c.", "The remaining notes are on the crystal's structure and ground state.", "The magnetic order is undecided, since the lowest states are too close to rank with confidence. DFT often gives a metal weak moments that the real one lacks, so this one's may not be real."]}, "run_times": {"this_property": ["r²SCAN single point with independent-particle optics (10 atoms, 600 k-points, 300-point k-mesh for the optics, 149 bands, k·p interpolation between the k-points, spin-polarised): 3.2 min on 4 vCPUs (AMD EPYC)."]}}